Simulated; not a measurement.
{"formula": "CeGdPt6", "space_group": "P4/mmm", "property": "Mössbauer parameters", "of": {"nucleus": "155Gd"}, "method": {"name": "r²SCAN", "program": "dft", "known_error": "In our tests its isomer shifts missed 17 measured ones by 0.02 mm/s on average, of a range of 0.7."}, "notes": ["The parameters are for atoms at rest. Velocities are for the γ ray of 86.5 keV. The coupling is eQVzz, for the ground level's tabulated quadrupole moment Q of +1270 mb (Stone, IAEA, INDC(NDS)-0833, 2021).", "The isomer shift is against a source in SmPd₃, from the density at the nucleus by a straight line that is fitted to the measured shifts of 17 sites. Thirteen of those sites are in closely related silicides, and none is in an oxide. In our tests on three metals, Vzz was 0.4 to 1.6 times the measured one.", "Spin–orbit coupling is left out, which can move the gradients at and beside Ce, Gd and Pt. In our tests it moved some heavy elements' by next to nothing, and Bi's in Bi₂Se₃ by over half.", "The gradients are those of the magnetic state, whose order, uneven filling of the orbitals or slight distortion can give a site a gradient or an asymmetry that the structure's symmetry forbids.", "The remaining notes are on the crystal's structure and ground state.", "r²SCAN leaves the 4f electron of trivalent Ce at the Fermi level, which can make an insulator a metal. A partly filled 4f shell has several states in r²SCAN, and a calculation can end in one that is up to 0.1 eV per atom above the lowest.", "r²SCAN can choose the wrong magnetic order in a metal."], "caution": "The crystal's structure or ground state is in some doubt; see the notes after the results.", "structure": {"cell": {"a": 4.135, "c": 8.247}, "sites": [["Ce", "1a", 0, 0, 0], ["Gd", "1b", 0, 0, 0.5], ["Pt", "1c", 0.5, 0.5, 0], ["Pt", "1d", 0.5, 0.5, 0.5], ["Pt", "4i", 0, 0.5, 0.248]], "relaxed_in": "r²SCAN", "starting_structure": "a guess, made by putting other elements into another crystal's structure, and relaxing or resizing it with learned potentials"}, "values": {"sites": {"Gd": {"isomer_shift_mm_per_s": 0.13, "quadrupole_coupling_mm_per_s": 0.17, "Vzz_1e21_V_per_m2": 0.39, "asymmetry": 0, "Vzz_axis": "along c"}}}, "ground_state": {"method": "r²SCAN", "program": "dft", "energy_above_hull_meV_per_atom": 0, "magnetic_order": "antiferromagnetic", "kind_of_order_is_decided_in_this_method": false}, "notes_on_the_results": {"notes": ["No hyperfine field is given, since in our tests at Eu and Gd its contact part was 3 to 8 times the whole measured field.", "The remaining notes are on the crystal's structure and ground state.", "The magnetic order is undecided, since the lowest states are too close to rank with confidence."]}, "run_times": {"this_property": ["r²SCAN single point with electric field gradients, 2 runs (16 atoms, spin-polarised): 1.7 min (288 k-points) and 5.0 min (640 k-points) on 16 vCPUs (Intel Xeon)."]}}